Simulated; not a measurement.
{"film": "amorphous In–Ga oxide (In:Ga = 1:5)", "defect": "one H in an oxygen vacancy", "method": "Plane-wave PAW DFT in VASP 6.6.1, with the potentials In_d, Ga_d_GW, Zn, O and H, at 450 eV, in a periodic amorphous cell of about 72 metal atoms, made self-consistent at the one k-point (¼, ¼, ¼). Each run begins with a rough one in PBEsol, which in a charged cell gives a BRMIX warning, as it starts from neutral atoms. Every run is a single point at a structure that r²SCAN relaxed in our DFT code, in a cell that a learned potential had quenched. A defect's structure is a minimum from a search about one site. It needn't be the lowest there, nor its charge the stable one. The cell has one defect for about 100 O, and a uniform background cancels any charge. Its O are matched to the perfect film's by the least movement, which also names any vacant site, and a distance from the defect is from the nearest of that site and its H. r²SCAN and LAK are meta-GGAs, and HSE06 is a screened hybrid. A hyperfine coupling, as ESR or ENDOR sees it, is between the cell's one unpaired electron and a nucleus, with the atoms at rest, scalar relativity and no spin–orbit coupling. It has an isotropic (Fermi contact) part and a dipolar one, and its principal values include both. The core's polarisation is included for O, and left out for the metals. The nuclear g-factors are 5.586 for ¹H, −0.758 for ¹⁷O, 1.231 for ¹¹⁵In, 1.344 for ⁶⁹Ga and 0.350 for ⁶⁷Zn, from PySCF's table. An atom's spin is that within its own sphere, so the atoms' spins add up to less than one, and H's small sphere holds only about 37% of a neutral H atom's. The spread is the share of the atoms over which the spin lies, by the participation ratio of their spins' sizes. The pattern's standard deviation is that in field of all the ESR lines together, resolved splittings included, from the couplings of all the cell's In, Ga and H, taken as those isotopes, over all directions, at a g of 2 and in a much greater field. It isn't one line's width, and where one nucleus gives most of it, ESR may see separate lines. In, Ga and Zn count as bonded to O within 2.65, 2.35 and 2.5 Å, and to H within 2.45, 2.2 and 2.25, and H to O within 1.3. Sites with no such form, which can be most of them, give no value. Two sites that lead to one form count once, and a quantity is over those that have it in all its methods.", "film's_making": "The film is modelled by 8 cubic, periodic and stoichiometric cells of 180 atoms, with no surface and no hydrogen of their own. A learned potential cooled each from a melt, at 10 K/ps from 1,900 to 700 K, at no pressure. r²SCAN relaxed the cells to zero pressure, though a cube keeps a shear stress of about 1 GPa, and aged them: it put a vacancy (neutral, and +2) or a proton at each O, or a hydride beside each metal atom, relaxed, undid that and relaxed again, and kept any form that was over 0.04 eV lower with no O–O or metal–metal bond. A wider search can still find lower ones. A sputtered or ALD film isn't made so, and its structure may differ.", "known_errors": "Such a form is almost never the stable one, and many sites have none. Of about 2,100, 99% lay over the mean of the two neighbouring charges in HSE06, and a neutral H atom by 1.7 to 3.2 eV. In eight small radicals in r²SCAN, each element's largest principal values were on average within 3% of those of PySCF with all electrons. In another, whose spin lies in a p orbital of O, r²SCAN's isotropic part there was 50% too large, and HSE06's 4%. At a Zn with spin in its d shell, the core's term that is left out can exceed the isotropic coupling. In six defects' cells in r²SCAN, four k-points moved the largest isotropic coupling by at most 3%, though in three the gap closed, so a larger cell, which wasn't tried, might not hold the electron so. LAK's and HSE06's values are at r²SCAN's structure, and would differ at their own. No second code has repeated a film.", "lab_check": "Against the largest principal values at ten nuclei, of interstitial Zn in ZnSe, H in CaF₂, muonium in MgO and the radicals ZnH, GaO and InO, HSE06's median miss was 5%, with eight within 30%, which passes our bars of 15% and three quarters. r²SCAN's was 5%, and LAK's 6%. But the only Ga and In among them, in GaO and InO, were 46 and 68% too small in HSE06, 30 and 44% in r²SCAN, and 10 and 12% in LAK. We found no measured coupling of a vacancy, or in a film.", "summary_of": "Hyperfine couplings", "density_g/cm³": 5.5, "cells": 8, "the standard deviation of the whole ESR pattern at charge 0 (with one electron trapped on metals), in mT": {"values": 25, "how_many_of_those_are_of_a_form_that": {"lies over another that a wider search found at its site": 4, "is shallow in r²SCAN, and may ionise in a larger cell": 8, "relaxes to another structure in HSE06": 1, "is a separate and much higher structure": 2}, "mean": {"r²SCAN": 231.1, "LAK": 231.8, "HSE06": 242.6}, "standard_deviation": {"r²SCAN": 167.7, "LAK": 169.4, "HSE06": 180.8}, "least": {"r²SCAN": 73.3, "LAK": 74.6, "HSE06": 74.5}}, "¹H's isotropic coupling at an H that isn't a hydroxyl's at charge 0 (with one electron trapped on metals), in MHz": {"values": 25, "how_many_of_those_are_of_a_form_that": {"lies over another that a wider search found at its site": 4, "is shallow in r²SCAN, and may ionise in a larger cell": 8, "relaxes to another structure in HSE06": 1, "is a separate and much higher structure": 2}, "mean": {"r²SCAN": 48, "LAK": 45, "HSE06": 42}, "standard_deviation": {"r²SCAN": 66, "LAK": 61, "HSE06": 61}, "least": {"r²SCAN": 3, "LAK": 3, "HSE06": 2}, "mean_by_the_atom's_neighbours,_or_for_a_hydroxyl's_H_by_its_O's": {"Ga (6 values)": {"r²SCAN": 46, "LAK": 45, "HSE06": 39}, "Ga2 (9 values)": {"r²SCAN": 29, "LAK": 27, "HSE06": 25}, "InGa (9 values)": {"r²SCAN": 42, "LAK": 38, "HSE06": 37}}}, "¹¹⁵In's isotropic coupling at the metal with the most spin at charge 0 (with one electron trapped on metals), in MHz": {"values": 8, "how_many_of_those_are_of_a_form_that": {"lies over another that a wider search found at its site": 1, "relaxes to another structure in HSE06": 1, "is a separate and much higher structure": 2, "is shallow in r²SCAN, and may ionise in a larger cell": 3}, "mean": {"r²SCAN": 4269, "LAK": 4258, "HSE06": 4544}, "standard_deviation": {"r²SCAN": 1316, "LAK": 1454, "HSE06": 1421}, "least": {"r²SCAN": 2754, "LAK": 2614, "HSE06": 2849}}, "⁶⁹Ga's isotropic coupling at the metal with the most spin at charge 0 (with one electron trapped on metals), in MHz": {"values": 17, "how_many_of_those_are_of_a_form_that": {"is shallow in r²SCAN, and may ionise in a larger cell": 5, "lies over another that a wider search found at its site": 3}, "standard_deviation": {"r²SCAN": 858, "LAK": 924, "HSE06": 897}, "least": {"r²SCAN": 1089, "LAK": 1113, "HSE06": 1079}, "most": {"r²SCAN": 3895, "LAK": 4098, "HSE06": 4004}, "mean_by_the_atom's_neighbours,_or_for_a_hydroxyl's_H_by_its_O's": {"3 O (13 values)": {"r²SCAN": 2730, "LAK": 2857, "HSE06": 2799}, "4 O (4 values)": {"r²SCAN": 2211, "LAK": 2255, "HSE06": 2265}}}}